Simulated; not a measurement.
{"formula": "GaGeF5", "space_group": "Immm", "property": "electric field gradients and quadrupole couplings", "method": {"name": "r²SCAN", "program": "dft", "known_error": "In our tests on 74 crystals, 83 quadrupole couplings of various elements lay typically 10% from the measured ones, and within 25% four times in five, though small ones can be far off."}, "notes": ["The gradients are for atoms at rest. Vzz is the tensor's principal value of largest size. A coupling is the size of eQVzz/h, for the isotope's tabulated quadrupole moment Q (Stone, IAEA, INDC(NDS)-0833, 2021). A site's number counts its element's sites in the structure's order.", "The remaining notes are on the crystal's structure and ground state.", "The gap of a halide in r²SCAN is typically 25 to 35% too narrow, by our tests."], "caution": "Some of these results are doubtful; see the notes after them.", "values": {"sites": {"Ga": {"Vzz_1e21_V_per_m2": -3.38, "asymmetry": 0.99, "isotope": "69Ga", "quadrupole_coupling_size_MHz": 14.0, "highest_NQR_line_MHz": 8.04}, "Ge": {"Vzz_1e21_V_per_m2": -5.52, "asymmetry": 0.76, "isotope": "73Ge", "quadrupole_coupling_size_MHz": 26.2, "highest_NQR_line_MHz": 4.15}, "F1": {"Vzz_1e21_V_per_m2": 14.8, "asymmetry": 0.19}, "F2": {"Vzz_1e21_V_per_m2": -8.6, "asymmetry": 0.9}, "F3": {"Vzz_1e21_V_per_m2": 13.3, "asymmetry": 0.05}}}, "structure": {"cell": {"a": 3.815, "b": 6.523, "c": 7.962}, "sites": [["Ga", "2a", 0, 0, 0], ["Ge", "2c", 0.5, 0.5, 0], ["F", "2b", 0, 0.5, 0.5], ["F", "4g", 0, 0.2915, 0], ["F", "4i", 0, 0, 0.2342]], "relaxed_in": "r²SCAN", "starting_structure": "a calculated one from the Alexandria database"}, "ground_state": {"method": "r²SCAN", "program": "dft", "energy_above_hull_meV_per_atom": 119, "magnetic_order": "none"}, "notes_on_the_results": {"notes": ["By Löwdin's projections, Ga's p orbital along the axis of Vzz holds 0.37 electrons, and the two across it 0.36 each on average. These counts move charge from anions to cations, so they compare only between sites with like neighbours, and to about 0.03 electron. In our tests an imbalance of under 0.2 electron followed the gradient poorly.", "Where the asymmetry is near 1, Vzz's sign and axis say little."]}, "run_times": {"this_property": ["r²SCAN single point with electric field gradients (7 atoms, 360 k-points): 7 s on 4 vCPUs (AMD EPYC).", "r²SCAN single point (7 atoms, 360 k-points): 10 s on 4 vCPUs (AMD EPYC).", "Together these used 68 vCPU-seconds."]}}